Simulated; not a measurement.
{"series": "The Zr adatom on ZrSi (CrB type)", "what_changes": "the face", "about": "These values are gathered from the members' own records, and the series may have further members that aren't given here. A pair of members is compared in the methods that have both. The methods disagree on it if two put it in opposite orders, each by more than any stated margin, and it's otherwise too close to tell if one is within that margin. Signs are counted likewise. A percentage is null where the mean size is within the margin. Agreement between methods doesn't show that they're right.", "quantities": [{"quantity": "its migration barrier in the easiest direction, in eV", "methods_and_checks": ["Plane-wave DFT, on the structures of each member's meta-GGA, which began from a learned potential's search. PBEsol and RPBE are single points. A migration barrier is the highest saddle of the lowest route found on which the defect advances without end, over the lowest form that has the same atoms, which needn't lie on that route. The faces are bare and relaxed, and are ideal cuts unless a note says otherwise. A plane's energy here is the mean of an ideal cut's two sides, so a single face of another plane can be lower. This method missed its lab check. The main method differed from 11 measured barriers of a metal's own adatom, on faces of Al, Cu, Ir, Rh and W, by 22% on average (9 too high), and gave no value for 1 more. Our limit for passing is 20%. Vacancies, formation energies and compounds' faces are unchecked."], "members": [{"member": "(001)", "note": "Its cell has 60 sites. In r²SCAN the Zr adatom on (001) rests at 0 K as Zr on Si's site and Si adatom, which is 0.61 eV lower, and its barrier counts from there. From the route's own lowest form its barrier is 1.85 eV in r²SCAN. The search found other magnetic states, lower by up to 0.10 eV in r²SCAN. Their energies are used, but their structures weren't relaxed again. r²SCAN tends to overstate metals' magnetism. In r²SCAN the Si adatom on (001) forms for under 0.15 eV, so in equilibrium this face wouldn't stay as it was cut.", "r²SCAN": 2.46, "PBEsol": 2.41, "RPBE": 2.32}, {"member": "(010)", "note": "Its cell has 64 sites. The search found other magnetic states, lower by up to 0.36 eV in r²SCAN, 0.15 eV in PBEsol and 0.19 eV in RPBE. Their energies are used, but their structures weren't relaxed again. r²SCAN tends to overstate metals' magnetism.", "r²SCAN": 0.17, "PBEsol": 0.23, "RPBE": 0.09}, {"member": "(111)", "note": "Its cell has 64 sites. The search found other magnetic states, lower by up to 0.28 eV in r²SCAN and 0.12 eV in RPBE. Their energies are used, but their structures weren't relaxed again. r²SCAN tends to overstate metals' magnetism.", "r²SCAN": 0.77, "PBEsol": 0.93, "RPBE": 0.86}], "agreement": {"margin": 0.05, "all methods": {"on_each_member's_sign": {"agree": 3, "disagree": 0}, "on_each_pair's_order": {"agree": 3, "disagree": 0}}, "PBEsol against r²SCAN": {"on_each_member's_sign": {"agree": 3, "disagree": 0}, "on_each_pair's_order": {"agree": 3, "disagree": 0}, "mean_difference": 0.0567, "mean_absolute_difference_as_percent_of_the_mean_size": 7.9, "mean_absolute_difference_in_changes_between_members_as_percent_of_their_mean_size": 9.2}, "RPBE against r²SCAN": {"on_each_member's_sign": {"agree": 3, "disagree": 0}, "on_each_pair's_order": {"agree": 3, "disagree": 0}, "mean_difference": -0.0433, "mean_absolute_difference_as_percent_of_the_mean_size": 9.1, "mean_absolute_difference_in_changes_between_members_as_percent_of_their_mean_size": 10.0}}}, {"quantity": "its activation energy in the easiest direction, with its effective formation from the bulk at the exact composition, in eV", "methods_and_checks": ["Plane-wave DFT, on the structures of each member's meta-GGA, which began from a learned potential's search. PBEsol and RPBE are single points. A migration barrier is the highest saddle of the lowest route found on which the defect advances without end, over the lowest form that has the same atoms, which needn't lie on that route. The faces are bare and relaxed, and are ideal cuts unless a note says otherwise. A plane's energy here is the mean of an ideal cut's two sides, so a single face of another plane can be lower. This method missed its lab check. The main method differed from 11 measured barriers of a metal's own adatom, on faces of Al, Cu, Ir, Rh and W, by 22% on average (9 too high), and gave no value for 1 more. Our limit for passing is 20%. Vacancies, formation energies and compounds' faces are unchecked."], "members": [{"member": "(001)", "note": "Its cell has 60 sites. In r²SCAN the Zr adatom on (001) rests at 0 K as Zr on Si's site and Si adatom, which is 0.61 eV lower, and its barrier counts from there. From the route's own lowest form its barrier is 1.85 eV in r²SCAN. The search found other magnetic states, lower by up to 0.10 eV in r²SCAN. Their energies are used, but their structures weren't relaxed again. r²SCAN tends to overstate metals' magnetism. In r²SCAN the Si adatom on (001) forms for under 0.15 eV, so in equilibrium this face wouldn't stay as it was cut.", "r²SCAN": 4.11, "PBEsol": 3.99, "RPBE": 3.86}, {"member": "(010)", "note": "Its cell has 64 sites. The search found other magnetic states, lower by up to 0.36 eV in r²SCAN, 0.15 eV in PBEsol and 0.19 eV in RPBE. Their energies are used, but their structures weren't relaxed again. r²SCAN tends to overstate metals' magnetism.", "r²SCAN": 2.8, "PBEsol": 3.05, "RPBE": 2.71}, {"member": "(111)", "note": "Its cell has 64 sites. The search found other magnetic states, lower by up to 0.28 eV in r²SCAN and 0.12 eV in RPBE. Their energies are used, but their structures weren't relaxed again. r²SCAN tends to overstate metals' magnetism.", "r²SCAN": 3.52, "PBEsol": 3.59, "RPBE": 3.41}], "agreement": {"margin": 0.05, "all methods": {"on_each_member's_sign": {"agree": 3, "disagree": 0}, "on_each_pair's_order": {"agree": 3, "disagree": 0}}, "PBEsol against r²SCAN": {"on_each_member's_sign": {"agree": 3, "disagree": 0}, "on_each_pair's_order": {"agree": 3, "disagree": 0}, "mean_difference": 0.0667, "mean_absolute_difference_as_percent_of_the_mean_size": 4.2, "mean_absolute_difference_in_changes_between_members_as_percent_of_their_mean_size": 28.2}, "RPBE against r²SCAN": {"on_each_member's_sign": {"agree": 3, "disagree": 0}, "on_each_pair's_order": {"agree": 3, "disagree": 0}, "mean_difference": -0.15, "mean_absolute_difference_as_percent_of_the_mean_size": 4.3, "mean_absolute_difference_in_changes_between_members_as_percent_of_their_mean_size": 12.2}}}]}